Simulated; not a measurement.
{"formula": "NiSeS", "space_group": "P3m1", "property": "Bader charges", "method": {"name": "r²SCAN+rVV10, with Bader's analysis of the density", "program": "our DFT code", "known_error": "In our tests on over 100 crystals, our DFT code's and VASP's mean charges of an element differed by 0.01 e in the median, and by about 0.3 e at most, in perchlorates, where our DFT code's match a calculation with all the electrons."}, "notes": ["A Bader charge is not an oxidation state: in a salt it's usually smaller, and in an alloy it also counts how the atoms share the space.", "Our own script averages the atoms' charges, and gives any maximum of the density on a bond between two like atoms of a non-metal or metalloid to those atoms.", "Electrons between the atoms, as in an electride, count as an atom's unless the density has a maximum there."], "caution": "The crystal's structure or ground state is in some doubt; see the notes after the results.", "values": {"mean_charges_e": {"Ni": 0.59, "Se": -0.14, "S": -0.46}, "mean_basin_volumes_Å3": {"Ni": 9.8, "Se": 20.8, "S": 19.4}}, "structure": {"cell": {"a": 3.447, "c": 4.86}, "sites": [["Ni", "1a", 0, 0, 0], ["Se", "1b", "1/3", "2/3", 0.2616], ["S", "1c", "2/3", "1/3", 0.7719]], "relaxed_in": "r²SCAN+rVV10", "starting_structure": "a calculated one from the Alexandria database"}, "ground_state": {"method": "r²SCAN+rVV10", "program": "our DFT code", "energy_above_hull_meV_per_atom": 63, "magnetic_order": "none"}, "notes_on_the_results": {"notes": ["The remaining notes are on the crystal's structure and ground state.", "Another structure of this formula, one from the Materials Project in space group P2_13, lies 46 meV per atom below the crystal."]}, "run_times": {"this_property": ["Our DFT code, r²SCAN+rVV10 single point with Bader charges (3 atoms, 5,082 k-points): 25 s on 4 vCPUs (AMD EPYC)."]}}